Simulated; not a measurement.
{"formula": "Sc3AuN", "space_group": "Imma", "property": "plasma frequency and Fermi velocity", "method": {"name": "r²SCAN", "program": "The DFT code and BoltzTraP2 26.3.1", "known_error": "In our tests on 28 metals, its plasma frequencies missed the measured ones by 13% in the median and were mostly too high, most of all in the magnets Fe and FeSn, at 1.7 and 2.6 times the measured."}, "notes": ["BoltzTraP2 interpolated the bands from 512 irreducible k-points. The sums over the Fermi surface are at 300 K, without spin–orbit coupling. The plasma frequency is Drude's, unscreened. All electrons are taken to have one mean free path λ, which isn't calculated. Correlations that make electrons heavier are left out."], "structure": {"cell": {"a": 6.224, "b": 8.709, "c": 6.215}, "sites": [["Sc", "4e", 0, 0.25, 0.0696], ["Sc", "8g", 0.25, 0.5362, 0.25], ["Au", "4e", 0, 0.25, 0.5067], ["N", "4a", 0, 0, 0]], "relaxed_in": "r²SCAN", "starting_structure": "a calculated one from the Open Quantum Materials Database"}, "values": {"plasma_frequency_eV": 2.81, "rms_fermi_velocity_1e5_m_per_s": 2.6, "resistivity_times_mean_free_path_1e-16_ohm_m2": 18.9, "lowest_plasma_frequency_eV": 2.64, "highest_plasma_frequency_eV": 3.02, "resistivity_times_mean_free_path_along_best_axis_1e-16_ohm_m2": 15.3, "resistivity_times_mean_free_path_along_worst_axis_1e-16_ohm_m2": 22.0}, "ground_state": {"method": "r²SCAN", "program": "dft", "energy_above_hull_meV_per_atom": 0, "magnetic_order": "none"}, "notes_on_the_results": {"notes": ["The plasma frequency is 3.02 eV along a, 2.74 along b and 2.64 along c, with a root mean square of 2.81. On their own k-mesh, these sums have 0.75 states per eV and atom at the Fermi level.", "The resistivity times λ is 15.3 × 10⁻¹⁶ Ω m² along a, 20.9 along b and 22.0 along c, with a harmonic mean of 18.9."]}, "run_times": {"this_property": ["r²SCAN single point with band energies, 5 runs (10 atoms, 300 k-points): from 10 s (bands at 77 k-points) to 29 s (bands at 512 k-points) on 16 vCPUs (AMD EPYC), summing to 86 s.", "BoltzTraP2, band interpolation and Boltzmann transport, 3 runs (10 atoms, 7 bands): from 3 s (77 irreducible k-points) to 6 s (512 irreducible k-points) on 4 vCPUs (AMD EPYC), summing to 13 s.", "Together these used 24 vCPU-minutes."]}}